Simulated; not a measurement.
{"formula": "CoZrF6", "space_group": "R-3", "property": "phonon spectrum", "method": {"name": "harmonic phonons by finite displacements in r²SCAN+U", "program": "The DFT code for the forces and phonopy 4.13 for the interpolation, with our own scripts for the force constants and sums", "known_error": "In our tests of r²SCAN on magnetic insulators, mostly with a U, the highest optical frequency at Γ, without any longitudinal shift, was typically 1% from the measured one and at worst 35% (17 crystals), and the entropy, which lacks the spins' part, up to 22% too low (4)."}, "notes": ["The force constants are from frozen waves at 8 distinct wavevectors, on a superlattice that is at least 10 Å across.", "Its magnetic state has less symmetry than its space group, as has any distortion that comes with it, which can split modes, and where it makes two kinds of one named point, the softer is listed.", "The LO–TO splitting is from Born charges and ε∞ found by perturbation theory with PBEsol+U, on the crystal as relaxed in PBEsol+U, with a U of 3.32 eV on Co, so the longitudinal modes and the highest frequency are less sure than the rest.", "The optical frequencies at Γ are without the shift of the longitudinal modes.", "The sums over the modes are given whether or not the crystal survives to each temperature, and leave out anharmonicity, thermal expansion and the spins' part.", "An instability between the calculated wavevectors could be missed, as could a weak one to a uniform strain.", "The Debye temperature is that of a Debye spectrum with the same mean frequency, and can lie far from the usual one, which rests on the sound waves.", "The dispersion's lines are in the reciprocal axes of the conventional cell, and run from Γ up to the wave that doubles the primitive cell. A point with * is interpolated, which is least sure for the lowest branches, and can make a real mode imaginary. At ζ = 0 the longitudinal modes have their shift for that direction. The moments make some equivalent directions unlike. Each line is only one of those, and its indices don't say which.", "Wavevectors q are in the reciprocal axes of the conventional cell.", "The remaining notes are on the crystal's structure and ground state.", "In our tests on five chlorides and bromides, the gap in r²SCAN with a U was up to 1.5 eV too narrow. We have tested no fluoride, whose gap may be several eV too narrow.", "r²SCAN+U can choose the wrong magnetic order, or give one to a crystal that really has none."], "structure": {"cell": {"a": 5.481, "c": 13.91}, "sites": [["Co", "3a", 0, 0, 0], ["Zr", "3b", 0, 0, 0.5], ["F", "18f", -0.0029, 0.4075, 0.7498]], "relaxed_in": "r²SCAN+U (U = 2.3 eV on Co)", "starting_structure": "a measured one from the Crystallography Open Database"}, "values": {"has_imaginary_modes": false, "highest_frequency_cm-1": 649, "optical_frequencies_at_gamma_cm-1": [81, 81, 131, 131, 156, 158, 175, 187, 187, 239, 253, 253, 290, 303, 303, 470, 470, 493, 500, 500, 640], "highest_longitudinal_frequency_at_gamma_cm-1": 649, "frequencies_at_zone_boundary_cm-1": {"q = (0, 1/2, 1)": [49, 58, 91, 97, 130, 136, 136, 153, 157, 162, 186, 196, 197, 220, 258, 305, 321, 344, 470, 498, 504, 514, 581, 617], "q = (1/2, 0, 1/2)": [72, 86, 88, 106, 114, 121, 134, 166, 174, 190, 196, 220, 221, 241, 256, 274, 277, 309, 463, 466, 499, 506, 632, 638], "q = (0, 0, 3/2)": [89, 89, 99, 99, 107, 129, 156, 156, 179, 192, 192, 208, 236, 236, 269, 280, 280, 281, 464, 464, 505, 505, 629, 644]}, "dispersion_cm-1": {"(ζ, 0, 0)": {"ζ = 0": [0, 0, 0, 81, 81, 131, 134, 155, 158, 175, 187, 212, 239, 253, 253, 290, 303, 323, 470, 470, 493, 500, 640, 649], "ζ = 3/8*": [60, 67, 83, 97, 114, 123, 133, 153, 172, 183, 190, 212, 226, 238, 253, 283, 294, 318, 467, 472, 497, 504, 630, 635], "ζ = 3/4*": [62, 81, 92, 107, 111, 132, 141, 158, 170, 178, 195, 207, 227, 242, 254, 274, 291, 321, 465, 476, 495, 514, 626, 630], "ζ = 9/8*": [67, 72, 90, 100, 106, 137, 147, 150, 167, 186, 191, 212, 231, 245, 249, 283, 296, 301, 466, 471, 502, 507, 628, 638], "ζ = 3/2": [49, 58, 91, 97, 130, 136, 136, 153, 157, 162, 186, 196, 197, 220, 258, 305, 321, 344, 470, 498, 504, 514, 581, 617]}, "(ζ, ζ, 0)": {"ζ = 0": [0, 0, 0, 81, 81, 131, 134, 155, 158, 175, 187, 212, 239, 253, 253, 290, 303, 323, 470, 470, 493, 500, 640, 649], "ζ = 1/6*": [38, 60, 65, 92, 101, 126, 135, 161, 163, 181, 185, 224, 230, 237, 262, 273, 294, 323, 466, 474, 496, 502, 635, 639], "ζ = 1/4*": [58, 79, 88, 104, 108, 124, 140, 150, 162, 190, 192, 221, 223, 230, 251, 270, 298, 327, 464, 478, 499, 505, 626, 630], "ζ = 1/3*": [73, 81, 88, 106, 123, 126, 138, 146, 160, 178, 191, 206, 220, 232, 242, 279, 313, 333, 464, 485, 501, 508, 612, 621], "ζ = 1/2": [49, 58, 91, 97, 130, 136, 136, 153, 157, 162, 186, 196, 197, 220, 258, 305, 321, 344, 470, 498, 504, 514, 581, 617]}, "(0, 0, ζ)": {"ζ = 0": [0, 0, 0, 81, 81, 131, 131, 155, 161, 187, 187, 225, 239, 253, 253, 294, 303, 303, 470, 470, 500, 500, 640, 645], "ζ = 3/8*": [30, 30, 37, 86, 86, 133, 133, 156, 158, 188, 188, 229, 237, 252, 252, 294, 300, 300, 469, 469, 501, 501, 638, 645], "ζ = 3/4*": [56, 56, 70, 97, 97, 139, 139, 150, 162, 190, 190, 226, 245, 246, 246, 291, 292, 292, 466, 466, 503, 503, 634, 645], "ζ = 9/8*": [77, 77, 95, 102, 102, 138, 149, 149, 172, 192, 192, 216, 239, 239, 259, 284, 284, 286, 465, 465, 505, 505, 631, 645], "ζ = 3/2": [89, 89, 99, 99, 107, 129, 156, 156, 179, 192, 192, 208, 236, 236, 269, 280, 280, 281, 464, 464, 505, 505, 629, 644]}}, "density_of_states": {"bin_width_cm-1": 40, "percent_of_modes": [1, 7, 13, 13, 14, 10, 7, 8, 3, 0, 0, 6, 10, 0, 0, 7, 0]}, "mean_frequency_cm-1": 267, "mean_frequency_by_element_cm-1": {"Co": 222, "Zr": 243, "F": 279}, "debye_temperature_of_the_mean_frequency_K": 513, "widest_gap_cm-1": 119, "branch_groups": [{"branches": 18, "range_cm-1": [0, 344], "kinetic_energy_percent": {"F": 71, "Co": 16, "Zr": 13}}, {"branches": 4, "range_cm-1": [463, 516], "kinetic_energy_percent": {"F": 87, "Zr": 13}}, {"branches": 2, "range_cm-1": [581, 649], "kinetic_energy_percent": {"F": 91}}], "zero_point_energy_meV_per_atom": 49.7, "vibrational_free_energy_meV_per_atom": {"50 K": 49, "100 K": 47, "200 K": 33, "298 K": 10, "600 K": -99, "1000 K": -301}, "vibrational_entropy_J_per_K_mol_atoms": {"50 K": 2.3, "100 K": 7.9, "200 K": 18.2, "298 K": 26.1, "600 K": 42.0, "1000 K": 54.4}, "isochoric_heat_capacity_J_per_K_mol_atoms": {"50 K": 4.9, "100 K": 11.4, "200 K": 18.2, "298 K": 21.1, "600 K": 23.8, "1000 K": 24.5}, "isochoric_specific_heat_at_298_K_J_per_g_K": 0.64, "mean_on_site_force_constant_N_per_m": {"Co": 207, "Zr": 470, "F": 123}, "rms_displacement_along_one_axis_at_298_K_Å": {"Co": 0.093, "Zr": 0.089, "F": 0.137}, "rms_displacement_along_one_axis_at_0_K_Å": {"Co": 0.042, "Zr": 0.037, "F": 0.07}, "rms_displacement_by_axis_at_298_K_Å": {"Co": {"c": 0.092, "perpendicular to c": 0.093}, "Zr": {"c": 0.086, "perpendicular to c": 0.091}, "F": {"c": 0.14, "perpendicular to c": 0.136}}}, "ground_state": {"method": "r²SCAN+U", "program": "dft", "energy_above_hull_meV_per_atom": 21, "magnetic_order": "antiferromagnetic"}, "notes_on_the_results": {"notes": ["The zone's boundary is listed only where a wave doubles the cell. The softest mode there has 37% of its kinetic energy on F, 37% on Zr and 26% on Co.", "The forces are those of its calculated antiferromagnetic order at 0 K."]}, "run_times": {"this_property": ["r²SCAN+U single point, 124 runs (spin-polarised): from 12 s (16 atoms, 48 k-points) to 63 s (32 atoms, 24 k-points) on 16 vCPUs (AMD EPYC), summing to 76 min.", "PBEsol+U single point, 4 runs (16 atoms, spin-polarised): from 8 s (24 k-points, light settings) to 36 s (48 k-points) on 4 vCPUs (AMD EPYC), summing to 72 s.", "PBEsol+U search for the lowest filling of the orbitals, 2 runs (16 atoms, 12 k-points, spin-polarised, light settings): 4 s to 1.8 min each on 4 vCPUs (AMD EPYC).", "PBEsol+U relaxation, 3 runs (16 atoms, spin-polarised): from 8 s (32 k-points, 2 steps) to 34 s (48 k-points, 14 steps) on 16 vCPUs (AMD EPYC), summing to 68 s.", "PBEsol+U single point with band energies, 2 runs (16 atoms, 168 k-points, spin-polarised): 22 s (bands at 73 k-points) and 26 s (bands at 145 k-points) on 16 vCPUs (AMD EPYC).", "PBEsol+U DFPT permittivity and Born charges with their ground state (16 atoms, 32 k-points, spin-polarised): 98 s on 16 vCPUs (AMD EPYC).", "phonopy, phonon spectrum and thermal properties from given force constants (8 atoms): 4 s on 4 vCPUs (Intel Xeon).", "phonopy, phonon density of states from given force constants (8 atoms): 2 s on 4 vCPUs (Intel Xeon).", "phonopy, phonon dispersion from given force constants (8 atoms): 1 s on 4 vCPUs (Intel Xeon).", "Together these used 21 vCPU-hours."]}}